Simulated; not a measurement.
{"formula": "CrFeRu2", "space_group": "Amm2", "property": "orbital make-up of the electronic states", "method": {"name": "r²SCAN, with Löwdin's projections of the states", "program": "our DFT code", "known_error": "In our tests on 61 crystals, our DFT code and VASP agreed within 0.05 eV on a centre and 1 point on a share nine times in ten, but another choice of orbitals often changes a share by 10 to 60% of itself, and typically moves a centre by 0.1 eV, or by 0.3 for an early metal's d and 0.7 for a metal's p."}, "notes": ["Our DFT code projects the states on free atoms' orbitals, made orthogonal by Löwdin's method, and our own script averages over energy, so counts and shares are approximate.", "A shell's centre is the mean energy of the middle 80% of its filled states, over all its element's atoms, and its marks are the means around their 10% and 90% points. Its count includes its share of the bonds, so a formally empty shell has one too.", "Energies are from the Fermi level, and states are counted down to −12 eV, or −17 for Cr 3d. A shell may have gaps between its marks, so its centre is a mean and needn't be a level. Weight in a distant band can pull a mark far out, and the centre too.", "Densities of states are of both spins, and are converged to about 5%, except beside narrow peaks and in dips. Those at the Fermi level are averaged over about 0.1 eV, so beside a steep edge they take in its tail.", "The rest of the states lies in shells that aren't named, such as most elements' outer s, or in no orbital, as between the atoms. Most metals' empty p shells aren't projected on, so their neighbours' counts and shares take in part of that weight.", "The remaining notes are on the crystal's structure and ground state.", "r²SCAN puts the magnetic metals Cr, Fe and Co too low in energy beside many of their compounds, so one that has been made can seem unstable, most of all where that element is among its competing phases.", "r²SCAN can give a metal moments that are too large, or that the real one lacks, and can choose the wrong order."], "caution": "The crystal's structure or ground state is in some doubt; see the notes after the results.", "values": {"filled_shells": {"Cr 3d": {"electrons_per_atom": 5.0, "centre_eV": -2.41, "lower_mark_eV": -4.7, "upper_mark_eV": -0.6}, "Fe 3d": {"electrons_per_atom": 6.6, "centre_eV": -3.21, "lower_mark_eV": -5.0, "upper_mark_eV": -0.9}, "Ru 4d": {"electrons_per_atom": 7.3, "centre_eV": -2.9, "lower_mark_eV": -5.1, "upper_mark_eV": -0.8}}, "states_at_the_fermi_level_per_eV_per_atom": 0.94, "mean_states_per_eV_per_atom_in_ranges_from_the_fermi_level": {"−1.5 to 0 eV": 1.14, "−0.3 to 0 eV": 0.9, "0 to 0.3 eV": 0.88, "0 to 1.5 eV": 1.05}, "shares_at_the_fermi_level_percent": {"Ru 4d": 46, "Cr 3d": 24, "Fe 3d": 21, "the rest": 10}, "states_at_the_fermi_level_per_eV_per_atom_of_its_element": {"Cr 3d": 0.88, "Fe 3d": 0.79, "Ru 4d": 0.86}}, "structure": {"cell": {"a": 4.035, "b": 2.648, "c": 9.687}, "sites": [["Cr", "2a", 0, 0, 0], ["Fe", "2b", 0.5, 0, 0.1297], ["Ru", "2a", 0, 0, 0.7432], ["Ru", "2b", 0.5, 0, 0.3894]], "relaxed_in": "r²SCAN", "starting_structure": "a calculated one from the Alexandria database"}, "ground_state": {"method": "r²SCAN", "program": "our DFT code", "energy_above_hull_meV_per_atom": 166, "magnetic_order": "antiferromagnetic"}, "notes_on_the_results": {"notes": ["Within 1.5 eV of the Fermi level the density of states, per eV and atom and averaged over about 0.1 eV, is highest (1.52) at −1.40 eV. Within 1.5 eV of the Fermi level it is lowest (0.67) at +0.45 eV.", "The remaining notes are on the crystal's structure and ground state.", "Another structure of this formula, one built by analogy in space group Fm-3m, lies 57 meV per atom below the crystal.", "In its magnetic order, a distortion strains the crystal by up to 0.7% and shifts atoms by up to 0.02 Å, which is averaged out in the structure that is given."]}, "run_times": {"this_property": ["Our DFT code, r²SCAN single point with density of states (8 atoms, 504 k-points, 2,912-point k-mesh for the density of states, spin-polarised): 2.1 min on 16 vCPUs (Intel Xeon)."]}}